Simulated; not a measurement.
{"formula": "Sn4Se3S", "space_group": "Pm", "property": "infrared spectrum", "method": {"name": "r²SCAN+rVV10, from the harmonic vibrations at Γ and the Born charges, with the response to a field in r²SCAN", "program": "dft", "known_error": "In our tests of r²SCAN on 200 measured infrared and Raman lines of 41 crystals, half of the frequencies were within 1.6% and nine in ten within 7%, soft ones worst, but no intensity was compared with a measurement."}, "notes": ["By symmetry, the optical modes are 14A′ + 7A″, seen in both Raman and infrared spectra.", "Only a few kinds of bond are examined in naming a mode's motion, so it may also stretch others.", "The lines are at their harmonic, transverse frequencies. Stability away from Γ wasn't calculated. Intensities are areas, averaged over directions and for a mole of the formula as it's written. A relative one has the largest as 100. Brackets give the direction of the field that is absorbed. Only the main shares of the kinetic energy are given.", "The values leave out spin–orbit coupling."], "caution": "The crystal's structure or ground state is in some doubt; see the notes after the results.", "values": {"infrared_active_lines": 21, "strongest_line_cm-1": 122, "its_intensity_km_per_mol": 1051, "total_intensity_km_per_mol": 3873, "highest_polar_longitudinal_frequency_cm-1": 272, "lines": [{"frequency_cm-1": 36, "symmetry": "A′ (⊥ b)", "relative_intensity": 0, "raman_active": true, "kinetic_energy": "Sn 73%, Se 23%"}, {"frequency_cm-1": 38, "symmetry": "A″ (∥ b)", "relative_intensity": 0, "raman_active": true, "kinetic_energy": "Sn 67%, Se 30%"}, {"frequency_cm-1": 54, "symmetry": "A″ (∥ b)", "relative_intensity": 0, "raman_active": true, "kinetic_energy": "Sn 82%, Se 17%"}, {"frequency_cm-1": 55, "symmetry": "A′ (⊥ b)", "relative_intensity": 0, "raman_active": true, "kinetic_energy": "Sn 70%, Se 26%"}, {"frequency_cm-1": 62, "symmetry": "A″ (∥ b)", "relative_intensity": 0, "raman_active": true, "kinetic_energy": "Sn 88%"}, {"frequency_cm-1": 63, "symmetry": "A′ (⊥ b)", "relative_intensity": 1, "raman_active": true, "kinetic_energy": "Sn 75%, Se 24%"}, {"frequency_cm-1": 73, "symmetry": "A′ (⊥ b)", "relative_intensity": 1, "raman_active": true, "kinetic_energy": "Sn 66%, Se 33%"}, {"frequency_cm-1": 82, "symmetry": "A′ (⊥ b)", "relative_intensity": 3, "raman_active": true, "kinetic_energy": "Sn 74%, Se 23%"}, {"frequency_cm-1": 86, "symmetry": "A′ (⊥ b)", "relative_intensity": 6, "raman_active": true, "kinetic_energy": "Sn 75%, Se 16%"}, {"frequency_cm-1": 122, "symmetry": "A″ (∥ b)", "relative_intensity": 100, "raman_active": true, "kinetic_energy": "Se 60%, Sn 39%", "motion": "stretches Sn–Se"}, {"frequency_cm-1": 130, "symmetry": "A″ (∥ b)", "relative_intensity": 3, "raman_active": true, "kinetic_energy": "Se 66%, Sn 33%", "motion": "stretches Sn–Se"}, {"frequency_cm-1": 135, "symmetry": "A′ (⊥ b)", "relative_intensity": 77, "raman_active": true, "kinetic_energy": "Se 61%, Sn 38%", "motion": "stretches Sn–Se"}, {"frequency_cm-1": 141, "symmetry": "A″ (∥ b)", "relative_intensity": 2, "raman_active": true, "kinetic_energy": "Se 80%, Sn 20%", "motion": "stretches Sn–Se"}, {"frequency_cm-1": 147, "symmetry": "A′ (⊥ b)", "relative_intensity": 33, "raman_active": true, "kinetic_energy": "Se 51%, Sn 49%", "motion": "stretches Sn–Se"}, {"frequency_cm-1": 150, "symmetry": "A′ (⊥ b)", "relative_intensity": 35, "raman_active": true, "kinetic_energy": "Se 78%, Sn 22%", "motion": "stretches Sn–Se"}, {"frequency_cm-1": 153, "symmetry": "A′ (⊥ b)", "relative_intensity": 2, "raman_active": true, "kinetic_energy": "Se 58%, Sn 42%", "motion": "stretches Sn–Se"}, {"frequency_cm-1": 160, "symmetry": "A′ (⊥ b)", "relative_intensity": 0, "raman_active": true, "kinetic_energy": "Se 72%, Sn 27%", "motion": "stretches Sn–Se"}, {"frequency_cm-1": 175, "symmetry": "A′ (⊥ b)", "relative_intensity": 17, "raman_active": true, "kinetic_energy": "Se 62%, Sn 29%", "motion": "stretches Sn–Se"}, {"frequency_cm-1": 187, "symmetry": "A″ (∥ b)", "relative_intensity": 35, "raman_active": true, "kinetic_energy": "S 87%", "motion": "stretches Sn–S"}, {"frequency_cm-1": 214, "symmetry": "A′ (⊥ b)", "relative_intensity": 13, "raman_active": true, "kinetic_energy": "S 79%, Sn 17%", "motion": "stretches Sn–S"}, {"frequency_cm-1": 253, "symmetry": "A′ (⊥ b)", "relative_intensity": 40, "raman_active": true, "kinetic_energy": "S 79%, Sn 16%", "motion": "stretches Sn–S"}]}, "structure": {"cell": {"a": 4.559, "b": 4.079, "c": 11.425, "beta": 90.15}, "sites": [["Sn", "1a", 0, 0, 0], ["Sn", "1a", 0.2405, 0, 0.502], ["Sn", "1b", 0.4662, 0.5, 0.2595], ["Sn", "1b", 0.7451, 0.5, 0.7711], ["Se", "1a", 0.3438, 0, 0.7416], ["Se", "1a", 0.8715, 0, 0.2362], ["Se", "1b", 0.8398, 0.5, 0.5332], ["S", "1b", 0.3674, 0.5, 0.0335]], "relaxed_in": "r²SCAN+rVV10", "starting_structure": "a calculated one from the Open Quantum Materials Database"}, "ground_state": {"method": "r²SCAN+rVV10", "program": "dft", "energy_above_hull_meV_per_atom": 3, "magnetic_order": "none"}, "notes_on_the_results": {"notes": ["The Born charges, as means over directions and each element's atoms, are 3.53 for Sn, −3.54 for Se and −3.51 for S. A line's dipole needn't follow from the mean Born charges, since their principal values run from 2.45 to 4.30 for Sn, from −4.35 to −2.58 for Se and from −4.17 to −2.44 for S.", "The remaining notes are on the crystal's structure and ground state.", "At its size, the gap in r²SCAN+rVV10 is typically 20 to 40% too narrow, by our tests, and can be under half the real one."]}, "run_times": {"this_property": ["r²SCAN+rVV10 finite-difference Γ-point phonons with their ground state (8 atoms, 100 k-points): 2.0 min on 16 vCPUs (Intel Xeon).", "r²SCAN DFPT permittivity and Born charges with their ground state (8 atoms, 100 k-points, 440-point k-mesh for the density and further k-points of its own for the field's response): 2.4 min on 16 vCPUs (AMD EPYC).", "Together these used 71 vCPU-minutes."]}}